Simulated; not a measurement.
{"formula": "Fr3Cu2Cl8", "space_group": "C2/m", "property": "band gap", "method": {"name": "HSE06, without phonons or spin–orbit coupling", "program": "dft", "known_error": "In our tests HSE06 left no gap in two magnets that are measured to have one of about 1 eV or more."}, "notes": ["The calculation keeps the crystal's symmetry, so it could miss a gap that needs orbitals or charges to order, or atoms to pair.", "The remaining notes are on the crystal's structure and ground state.", "Nearly all the compounds of Fr from which the hull is built are copies of like elements' compounds, so a missing competing phase is likelier than usual.", "r²SCAN binds monovalent Cu in halides too weakly against divalent Cu and the metal, by 0.3 to 0.5 eV for each Cu atom in our tests against measurement. So it makes the real CuCl, CuBr and CuI unstable, and halides with less Cu too stable.", "Without a U, r²SCAN+rVV10 can turn an insulating oxide or halide with moments into a metal.", "r²SCAN+rVV10 can give a metal moments that are too large, or that the real one lacks, and can choose the wrong order."], "caution": "The crystal's structure or ground state is in some doubt; see the notes after the results.", "structure": {"cell": {"a": 12.199, "b": 7.056, "c": 10.792, "beta": 118.06}, "sites": [["Fr", "2a", 0, 0, 0], ["Fr", "4i", 0.2146, 0, 0.6237], ["Cu", "4i", 0.3931, 0, 0.216], ["Cl", "4i", 0.2854, 0, 0.3317], ["Cl", "4i", 0.3393, 0, 0.9922], ["Cl", "8j", 0.0049, 0.2365, 0.2954]], "relaxed_in": "r²SCAN+rVV10", "starting_structure": "a guess, made by putting other elements into another crystal's structure, with its cell estimated from like compounds, by learned potentials and a fit to DFT's volumes"}, "values": {"band_gap_eV": 0.0, "sizes_of_the_largest_moments_within_atomic_spheres_μB": {"Cu": 0.73, "Cl": 0.17}}, "ground_state": {"method": "r²SCAN+rVV10", "program": "dft", "energy_above_hull_meV_per_atom": 58, "band_gap_eV": 0.0, "band_gap_with_spin_orbit_eV": 0.0, "magnetic_order": "antiferromagnetic", "kind_of_order_is_decided_in_this_method": false}, "notes_on_the_results": {"notes": ["The remaining notes are on the crystal's structure and ground state.", "The crystal's relaxation began in space group R-3m with 13 atoms in the primitive cell, and didn't keep that symmetry.", "The magnetic order is undecided, since the lowest states are too close to rank with confidence.", "Against the structure on which the magnetic orders were first compared, the lowest one's relaxation strains the crystal by up to 6.1% and shifts atoms by up to 0.28 Å."]}, "run_times": {"this_property": ["HSE06 single point with band energies, 2 runs (26 atoms, 9 k-points, bands at 3 k-points, spin-polarised): 31 to 56 s each on 32 vCPUs.", "PBEsol+U single point, 2 runs (26 atoms, 6 k-points, spin-polarised): 17 to 19 s each on 4 vCPUs (AMD EPYC).", "PBEsol+U search for the lowest filling of the orbitals (26 atoms, 6 k-points, spin-polarised, light settings): 17 s on 4 vCPUs (AMD EPYC).", "Together these used 50 vCPU-minutes."]}}